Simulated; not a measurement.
{"formula": "NiCu", "space_group": "P4/mmm", "property": "optical response and colour of a metal", "method": {"name": "r²SCAN", "program": "dft", "known_error": "In our tests on 21 metals, its reflectance near 633 nm missed the measured one by 4 percentage points in the median, but by 19 to 28 in copper, TiN and AuAl₂, and in an earlier test by 38 in VN."}, "notes": ["The spectrum is that of independent particles, without local fields or spin–orbit coupling. The free electrons' damping isn't calculated, but taken as 0.1 eV. The transitions between bands are smeared by 0.1 eV, and their lifetimes, which would smooth peaks and dips, are left out.", "A reflectance is a flat surface's at normal incidence, and the colour is that of its mirror reflection in daylight. They and ε are means over polarisations. The film is free-standing and has that mean ε, and the sunlight is AM1.5G. The sphere is far smaller than the wavelength, and a value for a range is a mean over photon energy.", "r²SCAN puts the filled d bands of Cu too high, so any transitions from them begin too low, in a true metal by some tenths of an eV. These are the figures of the magnetic order that is given, and can change much with that order. The plasma energy and colour can be far off if the moments are false.", "The lowest plasmon is taken as the first energy at which ε₁ rises through zero with an ε₂ under 2, or under 5 if that zero is sharp. The strongest peak of energy loss can lie far higher."], "caution": "The crystal's structure or ground state is in some doubt; see the notes after the results.", "structure": {"cell": {"a": 2.484, "c": 3.531}, "sites": [["Ni", "1a", 0, 0, 0], ["Cu", "1d", 0.5, 0.5, 0.5]], "relaxed_in": "r²SCAN", "starting_structure": "an ordered model of a disordered alloy, made by putting other elements into a structure from the Materials Project or the Crystallography Open Database and relaxing it with the learned potential PET-OMat"}, "values": {"unscreened_plasma_energy_of_free_electrons_eV": 6.39, "least_unscreened_plasma_energy_over_polarisations_eV": 6.13, "polarisation_of_plasmon_and_onset": "none, as they are those of the mean ε", "lowest_plasmon_eV": 4.84, "interband_onset_eV": null, "width_of_clear_window_above_plasmon_eV": 0.0, "reflectance_percent": {"450 nm": 56, "550 nm": 60, "633 nm": 61, "650 nm": 61}, "permittivity_at_633_nm": {"ε1": -7.1, "ε2": 17}, "interband_ε2": {"0.5 eV": 41, "0.75 eV": 38, "1 eV": 31, "1.25 eV": 24, "1.5 eV": 19, "2 eV": 17, "3 eV": 11, "5 eV": 5.4}, "plasmonic_quality_−ε1/ε2_at_633_nm": 0.41, "colour_CIELAB": {"L*": 82, "a*": 0, "b*": 3, "C*": 3}, "sunlight_absorbed_by_an_opaque_piece_percent": 32, "daylight_through_a_10_nm_film_percent": 26, "width_of_hyperbolic_range_eV": 0.0, "absorption_of_a_small_sphere_in_water_um2_per_um3": {"400 to 700 nm": 18, "700 to 1350 nm": 4.8}, "mean_interband_ε2_from_800_to_2500_nm": 30}, "ground_state": {"method": "r²SCAN", "program": "dft", "energy_above_hull_meV_per_atom": 80, "magnetic_order": "ferromagnetic"}, "notes_on_the_results": {"notes": ["The free electrons' plasma energy is 6.39 eV (6.5 across c and 6.1 along c). With the transitions between bands, the lowest plasmon lies at 4.84 eV, where the mean ε₁ rises through zero and ε₂, with the free electrons' part, is 4.5. With such a loss a zero counts only if its width is under a fifth of its energy, and this one's width is 0.94 eV. By axis, the lowest plasmons are: 4.86 eV across c and none under 8 eV (a zero at 4.78 eV is too damped) along c.", "Up to 8 eV, the mean ε₂ of the transitions between bands has a local peak of 9.1 at 5.4 eV. It is already over 1 at 0.3 eV, the lowest energy that is looked at, so no onset is given. It is over 1 at the plasmon, so no clear window, in which it would stay under 1, opens there.", "Between 0.5 and 5 eV, a small sphere of it in water absorbs with its most prominent peak at 4.68 eV, where its cross-section for each volume is 80 μm² per μm³ and ε is −1.3 + 5.2i for the polarisation that absorbs most. The sphere's plasmon needs ε₁ near −3.5 and a small ε₂.", "From 5.31 eV to 5.41 eV, ε₁ is negative for one polarisation and positive for another, and that is the widest of several such stretches. But to count as hyperbolic it has to be larger in size than ε₂ in both, and no such range is 0.05 eV wide. Within that stretch it comes nearest at 5.35 eV, where ε is −0.89 + 8.8i across c and 1.1 + 9.8i along c.", "The remaining notes are on the crystal's structure and ground state.", "Another structure of this formula, one from the Materials Project in space group R-3m, lies 41 meV per atom below the crystal.", "DFT often gives a metal weak moments that the real one lacks, so this one's may not be real."]}, "run_times": {"this_property": ["r²SCAN single point with independent-particle optics (2 atoms, 9,408 k-points, 14 empty bands, spin-polarised): 15 min on 4 vCPUs (AMD EPYC)."]}}